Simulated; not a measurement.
{"formula": "La2Ru2Zn2C", "space_group": "C2/m", "property": "plasma frequency and Fermi velocity", "method": {"name": "r²SCAN", "program": "The DFT code and BoltzTraP2 26.3.1", "known_error": "In our tests on 28 metals, its plasma frequencies missed the measured ones by 13% in the median and were mostly too high, most of all in the magnets Fe and FeSn, at 1.7 and 2.6 times the measured."}, "notes": ["BoltzTraP2 interpolated the bands from 1150 irreducible k-points. The sums over the Fermi surface are at 300 K, without spin–orbit coupling. The plasma frequency is Drude's, unscreened. All electrons are taken to have one mean free path λ, which isn't calculated. Correlations that make electrons heavier are left out."], "structure": {"cell": {"a": 10.872, "b": 4.121, "c": 7.531, "beta": 127.16}, "sites": [["La", "4i", 0.4338, 0, 0.7096], ["Ru", "4i", 0.196, 0, 0.0675], ["Zn", "4i", 0.1427, 0, 0.6853], ["C", "2a", 0, 0, 0]], "relaxed_in": "r²SCAN", "starting_structure": "a calculated one from the Alexandria database"}, "values": {"plasma_frequency_eV": 3.36, "rms_fermi_velocity_1e5_m_per_s": 3.77, "resistivity_times_mean_free_path_1e-16_ohm_m2": 17.2, "lowest_plasma_frequency_eV": 2.58, "highest_plasma_frequency_eV": 3.93, "resistivity_times_mean_free_path_along_best_axis_1e-16_ohm_m2": 12.5, "resistivity_times_mean_free_path_along_worst_axis_1e-16_ohm_m2": 28.3}, "ground_state": {"method": "r²SCAN", "program": "dft", "energy_above_hull_meV_per_atom": 29, "magnetic_order": "none"}, "notes_on_the_results": {"notes": ["The plasma frequency is 3.93 eV along b, 3.42 at 13° from a and 2.58 at 13° from the normal to the ab plane, with a root mean square of 3.36. On their own k-mesh, these sums have 0.58 states per eV and atom at the Fermi level.", "The resistivity times λ is 12.5 × 10⁻¹⁶ Ω m² along b, 16.8 at 15° from a and 28.3 at 15° from the normal to the ab plane, with a harmonic mean of 17.2."]}, "run_times": {"this_property": ["r²SCAN single point with band energies, 5 runs (7 atoms, 360 k-points): from 9 s (bands at 164 k-points) to 21 s (bands at 1,150 k-points) on 16 vCPUs (AMD EPYC), summing to 71 s.", "BoltzTraP2, band interpolation and Boltzmann transport, 3 runs (7 atoms, 4 bands): from 3 s (164 irreducible k-points) to 5 s (1,150 irreducible k-points) on 4 vCPUs (AMD EPYC), summing to 12 s.", "Together these used 20 vCPU-minutes."]}}